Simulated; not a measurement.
{"formula": "Be2SeS", "space_group": "P-4m2", "property": "Seebeck coefficient against doping and temperature", "of": {"carriers": "electrons"}, "method": {"name": "Boltzmann equation at a constant relaxation time, on r²SCAN's bands with spin–orbit coupling", "program": "The DFT code and BoltzTraP2 26.3.1", "known_error": "In our only tests with gaps over 1 eV in r²SCAN, on three oxides and TiCoSb, whose gaps reach 2.2 eV, it fell short of all 14 measured coefficients, typically by a third."}, "notes": ["BoltzTraP2 interpolated the bands from 212 k-points that symmetry leaves distinct, and misses further points near the edges by about 1 meV.", "Each mass is that of one parabolic band with as many electrons and the same conductivity or Seebeck coefficient.", "The values without an axis are for grains of all orientations side by side.", "While one sign of carrier conducts, the coefficient depends on how the relaxation time changes with energy, and not on its length. The second set of values has scattering in proportion to the density of states, which in doped crystals missed measurements by more, nearly always falling short, and sometimes had the wrong sign.", "Doping only moves the Fermi level in the static crystal's bands, which is crude at 10²¹ per cm³. Phonon drag and polarons are left out, and whether the crystal can be so doped or so heated isn't calculated.", "The remaining notes are on the crystal's structure and ground state.", "The gap in r²SCAN is typically 20 to 30% too narrow, by our tests."], "caution": "Some of these results are doubtful; see the notes after them.", "structure": {"cell": {"a": 3.547, "c": 5.013}, "sites": [["Be", "2g", 0, 0.5, 0.2634], ["Se", "1a", 0, 0, 0], ["S", "1c", 0.5, 0.5, 0.5]], "relaxed_in": "r²SCAN", "starting_structure": "a calculated one, made by putting other elements into a structure from the Materials Project or the Crystallography Open Database and relaxing it with the learned potential PET-OMat"}, "values": {"net_doping_per_cm3": [1e+18, 1e+19, 1e+20, 1e+21], "seebeck_coefficient_microvolt_per_K": {"300 K": [-359, -174, -57, null], "600 K": [-456, -264, -114, null], "900 K": [-524, -330, -164, null]}, "seebeck_coefficient_with_scattering_by_density_of_states_microvolt_per_K": {"300 K": [-309, -132, -18, null], "600 K": [-396, -205, -51, null], "900 K": [-449, -254, -86, null]}, "seebeck_coefficient_by_axis_microvolt_per_K": {"a": {"300 K": [-359, -173, -59, null], "600 K": [-458, -266, -121, null], "900 K": [-531, -336, -172, null]}, "c": {"300 K": [-359, -174, -54, null], "600 K": [-454, -261, -106, null], "900 K": [-517, -322, -152, null]}}, "conductivity_over_relaxation_time_1e18_per_ohm_m_s": {"300 K": [0.081, 0.8, 7.3, null], "600 K": [0.077, 0.77, 7.2, null], "900 K": [0.074, 0.74, 7.0, null]}, "conductivity_over_relaxation_time_by_axis_1e18_per_ohm_m_s": {"a": {"300 K": [0.066, 0.65, 5.9, null], "600 K": [0.063, 0.63, 6.0, null], "900 K": [0.062, 0.61, 6.0, null]}, "c": {"300 K": [0.11, 1.1, 10, null], "600 K": [0.11, 1.0, 9.6, null], "900 K": [0.099, 0.98, 9.1, null]}}, "fermi_level_above_the_conduction_band_bottom_eV": {"300 K": [-0.04, 0.03, 0.2, null], "600 K": [-0.14, -0.01, 0.19, null], "900 K": [-0.27, -0.08, 0.16, null]}, "conductivity_mass_in_electron_masses": {"300 K": [0.35, 0.35, 0.39, null], "600 K": [0.36, 0.37, 0.39, null], "900 K": [0.38, 0.38, 0.4, null]}, "seebeck_mass_in_electron_masses": {"300 K": [0.35, 0.35, 0.41, null], "600 K": [0.37, 0.38, 0.46, null], "900 K": [0.42, 0.43, 0.5, null]}, "highest_power_factor_over_relaxation_time_1e10_W_per_m_K2_s": {"300 K": 3.3, "600 K": 12, "900 K": 27}, "doping_at_that_power_factor_per_cm3": {"300 K": 3e+20, "600 K": 6e+20, "900 K": 6e+20}, "seebeck_coefficient_at_that_power_factor_microvolt_per_K": {"300 K": -42, "600 K": -57, "900 K": -82}, "with_a_coefficient_of_at_least_100_microvolt_per_K": {"highest_power_factor_over_relaxation_time_1e10_W_per_m_K2_s": {"300 K": 2.5, "600 K": 10, "900 K": 25}, "doping_at_that_power_factor_per_cm3": {"300 K": 2e+19, "600 K": 1e+20, "900 K": 4e+20}, "seebeck_coefficient_at_that_power_factor_microvolt_per_K": {"300 K": -131, "600 K": -101, "900 K": -101}}, "gap_of_these_bands_eV": 2.87}, "ground_state": {"method": "r²SCAN", "program": "dft", "energy_above_hull_meV_per_atom": 16, "magnetic_order": "none"}, "notes_on_the_results": {"notes": ["The bands have a gap of 2.87 eV, against a gap of 2.98 eV without spin–orbit coupling.", "Within 0.3 eV of their bottom, the conduction bands have minima at M (one valley) and at Γ (one valley, 0.23 eV higher). Valleys with a barrier of under 15 meV between them count as one.", "A null Seebeck coefficient at one doping is where the Fermi level would lie over 0.5 eV beyond the gap, which wasn't calculated.", "The highest power factor is sought among the dopings of 10¹⁷ to 10²¹ per cm³ that give the coefficient the carriers' own sign, and leave the Fermi level within 0.5 eV of the gap. At 600 and 900 K it is still rising at one of those limits. At 300, 600 and 900 K its coefficient is under 100 μV/K in size, so the carriers' own conduction of heat would leave a poor thermoelectric.", "The remaining notes are on the crystal's structure and ground state.", "Another structure of this formula, one from Alexandria in space group I-42d, lies 6 meV per atom below the crystal."]}, "run_times": {"this_property": ["r²SCAN+SOC single point with band energies, 3 runs (4 atoms, 150 k-points): from 7 s (bands at 72 k-points) to 15 s (bands at 94 k-points) on 4 vCPUs (Intel Xeon 6975P-C), summing to 33 s.", "BoltzTraP2, band interpolation and Boltzmann transport (4 atoms, 10 bands, 212 irreducible k-points): 8 s on 4 vCPUs (AMD EPYC).", "BoltzTraP2, band interpolation and search for valleys (4 atoms, 10 bands, 212 irreducible k-points): 4 s on 4 vCPUs (Intel Xeon).", "Together these used 3.0 vCPU-minutes."]}}